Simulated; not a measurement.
{"material": "amorphous B₆₂Si₂₂Zn₁₆ oxide", "family": "silicate glasses and oxynitrides", "design": {"base": "B", "second": "Zn", "second_percent": 16, "third": "Si", "third_percent": 22, "fourth": null, "fourth_percent": 0, "nitrogen": 0}, "nominal_atomic_percent": {"B": 24.51, "O": 60.47, "Si": 8.7, "Zn": 6.32}, "method": "One cell of this glass, which learned potentials quenched from the melt and DFT then relaxed. One cell's values scatter about the glass's. Springs kept the hot anions from pairing. So fast a quench leaves more disorder than a real glass has, and the composition may really crystallise or unmix. VASP then calculated the cells in r²SCAN+rVV10 at one k-point, without spin. A cell counts as relaxed if no force is over 0.15 eV/Å. A learned potential proposes how the ions follow a strain or a field, and directions in which it slides are pinned. That can leave one cell's modulus a fifth too high. The moduli are Voigt's averages, an upper bound. Neighbours are counted within 1.32 times the cation's usual distance to its three nearest anions, and their means are over the cations. The mean bond length averages each kind of bond's median. The formation energy is from the elements' crystals and molecules, whose runs had their own cutoff and k-meshes, with no correction. The electrons' responses are plain r²SCAN's. The spectrum is of independent electrons on a finer mesh, with the empty bands raised by HSE06's shift. Tauc's line is fitted where α is 30,000 to 200,000 per cm, and no gap is given where it ends well below the cells' lowest transitions. The index is at 633 nm, from ε∞ in a finite field, with that spectrum's dispersion.", "check_against_measurements": {"summary": "Against measurements on dense films and bulk glasses of oxides and oxynitrides, this method's mean error, and its root-mean-square error in a change, were: density 1% low and 5% (45 cases); Young's modulus 18% low and 21% (29 cases); index 1% high and 3% (34 cases); dielectric constant κ 3% low and 37% (76 cases); Tauc gap 13% low and 23% (31 cases, and 1 with no value). Over amorphous materials of all sorts, they were 1% high and 2% for 50 bond lengths, and 1% high and 13% for 53 coordination numbers. No formation energy or thermal conductivity was compared.", "properties": {"density": {"bar": "met", "least_change_taken_as_resolved": "12%"}, "Young's modulus": {"bar": "missed, with an error in a change of 21% (23% among films), against a bar of 11% and 64% for predicting no change", "least_change_taken_as_resolved": "26%"}, "refractive index": {"bar": "missed, with an error in a change of 4.1% among films, against a bar of 3.5% and 19% for predicting no change", "least_change_taken_as_resolved": "7%"}, "dielectric constant κ": {"bar": "missed, with an error in a change of 37% (45% among films), against a bar of 15% and 90% for predicting no change", "least_change_taken_as_resolved": "57%"}, "Tauc gap": {"bar": "missed, with an error in a change of 23%, against a bar of 9% and 39% for predicting no change", "least_change_taken_as_resolved": "26%"}, "mean bond length": {"bar": "missed, with an error in a change of 2.7% among films, against a bar of 2% and 22% for predicting no change", "least_change_taken_as_resolved": "4%"}, "mean coordination number": {"bar": "missed, with an error in a change of 13% (15% among films), against a bar of 10% and 69% for predicting no change", "least_change_taken_as_resolved": "17%"}}}, "atoms_in_the_cell": {"B": 24, "O": 58, "Si": 8, "Zn": 6}, "density_g_per_cm3": 2.433, "youngs_modulus_gpa": 38.526, "mean_coordination": 3.368, "mean_bond_length_angstrom": 1.546, "formation_energy_ev_per_atom": -2.462, "static_dielectric_constant": 4.811, "refractive_index": 1.53, "tauc_gap_ev": 5.795, "bulk_modulus_gpa": 25.634, "shear_modulus_gpa": 15.416, "electronic_dielectric_constant": 2.31, "hse06_gap_between_levels_at_gamma_ev": 5.772, "failures": [], "structure_from_the_learned_potential": {"cubic_cell_side_angstrom": 10.72, "positions_angstrom": {"B": [[2.5, 8.389, 6.753], [3.656, 0.269, 0.336], [7.122, 4.344, 0.932], [10.155, 6.599, 10.609], [9.891, 1.208, 5.555], [5.975, 5.459, 8.218], [5.496, 3.895, 10.052], [2.369, 6.246, 3.17], [6.307, 7.878, 8.044], [8.483, 6.038, 4.218], [0.215, 1.626, 9.299], [2.288, 4.876, 8.238], [2.698, 8.377, 9.131], [5.882, 0.792, 1.244], [0.984, 8.57, 0.137], [8.702, 7.652, 7.105], [1.603, 3.413, 10.223], [3.54, 8.076, 2.414], [6.539, 2.976, 5.048], [3.836, 6.711, 7.828], [1.355, 7.855, 4.68], [0.662, 1.556, 3.516], [9.082, 9.809, 6.383], [8.683, 0.064, 2.296]], "O": [[7.131, 1.261, 8.285], [6.095, 1.576, 2.357], [8.288, 3.735, 0.747], [10.631, 1.87, 4.64], [4.866, 8.011, 2.584], [4.683, 0.124, 1.251], [7.747, 3.491, 5.384], [4.901, 2.928, 9.374], [5.9, 3.766, 0.629], [8.195, 6.006, 5.541], [6.661, 4.676, 7.327], [6.071, 1.95, 5.848], [8.983, 5.048, 3.411], [2.826, 6.931, 2.073], [8.69, 8.557, 6.019], [2.351, 9.095, 7.978], [3.506, 5.304, 7.809], [8.945, 10.191, 7.667], [9.497, 1.514, 9.313], [9.357, 1.803, 6.667], [2.398, 0.442, 0.883], [9.903, 7.104, 7.403], [2.205, 8.847, 10.32], [9.339, 4.554, 7.387], [3.44, 7.438, 6.687], [5.601, 10.106, 5.295], [0.231, 7.919, 3.98], [2.091, 4.922, 3.122], [5.452, 6.72, 7.79], [1.16, 2.563, 2.768], [4.091, 0.943, 6.963], [2.287, 6.889, 4.373], [1.635, 8.704, 5.763], [9.585, 10.576, 5.362], [5.798, 3.425, 4.008], [7.127, 5.629, 1.463], [3.963, 0.26, 9.738], [6.795, 0.662, 0.26], [3.739, 3.021, 2.297], [0.913, 0.976, 8.399], [4.148, 1.342, 4.226], [3.439, 7.277, 9.087], [0.228, 7.63, 10.212], [2.845, 9.255, 2.672], [5.801, 5.145, 9.488], [0.932, 0.251, 3.198], [8.173, 7.127, 3.386], [0.587, 9.259, 1.241], [2.015, 4.017, 0.652], [9.303, 0.948, 1.67], [9.679, 6.556, 1.165], [2.143, 3.771, 9.021], [5.848, 9.016, 8.437], [1.138, 5.536, 7.83], [0.641, 2.459, 10.3], [9.883, 5.634, 9.682], [8.1, 9.881, 2.971], [7.629, 7.452, 7.904]], "Si": [[1.711, 10.192, 2.005], [8.036, 4.652, 6.448], [4.889, 2.343, 3.16], [8.682, 1.059, 7.963], [2.23, 3.618, 2.203], [4.88, 0.773, 5.569], [8.53, 6.006, 2.126], [10.282, 5.689, 8.103]], "Zn": [[5.476, 2.24, 7.792], [9.356, 8.767, 3.904], [8.369, 1.947, 0.277], [5.45, 9.187, 3.775], [2.697, 0.458, 8.262], [5.951, 10.648, 9.359]]}}, "structure_relaxed_by_dft": {"cubic_cell_side_angstrom": 10.719, "positions_angstrom": {"B": [[2.417, 8.365, 6.752], [3.597, 0.495, 0.265], [7.09, 4.209, 0.852], [10.042, 6.649, 10.627], [9.954, 1.204, 5.636], [5.908, 5.434, 8.189], [5.44, 3.79, 9.931], [2.547, 6.459, 3.035], [6.253, 7.857, 8.019], [8.389, 5.895, 4.186], [0.256, 1.548, 9.392], [2.242, 4.86, 8.275], [2.616, 8.352, 9.152], [5.862, 1.039, 1.277], [0.873, 8.651, 0.153], [8.655, 7.642, 7.047], [1.601, 3.378, 10.275], [3.75, 8.323, 2.169], [6.612, 2.812, 5.168], [3.763, 6.684, 7.846], [1.384, 7.95, 4.592], [0.77, 1.653, 3.615], [9.05, 9.795, 6.327], [8.525, 0.03, 2.456]], "O": [[7.189, 1.206, 8.39], [6.187, 1.668, 2.471], [8.309, 3.672, 0.756], [0.032, 1.875, 4.776], [5.082, 8.492, 2.09], [4.524, 0.792, 1.227], [7.817, 3.322, 5.536], [4.787, 2.886, 9.216], [5.938, 3.541, 0.469], [8.169, 5.901, 5.512], [6.627, 4.684, 7.302], [6.202, 1.672, 5.839], [8.849, 4.894, 3.364], [3.178, 7.061, 1.984], [8.654, 8.538, 5.94], [2.268, 9.061, 7.985], [3.461, 5.27, 7.84], [8.938, 10.104, 7.639], [9.541, 1.304, 9.435], [9.482, 1.74, 6.811], [2.296, 0.544, 0.735], [9.855, 7.104, 7.369], [2.11, 8.824, 10.331], [9.322, 4.55, 7.429], [3.331, 7.384, 6.696], [5.586, 9.892, 5.168], [0.259, 7.966, 3.874], [2.1, 5.174, 2.978], [5.379, 6.705, 7.797], [1.262, 2.732, 2.96], [4.144, 0.75, 6.919], [2.424, 7.145, 4.214], [1.569, 8.722, 5.755], [9.528, 10.614, 5.337], [5.82, 3.395, 4.236], [7.011, 5.496, 1.399], [3.985, 0.18, 9.727], [6.787, 0.627, 0.373], [3.831, 3.239, 2.511], [0.983, 0.933, 8.494], [4.193, 1.286, 4.24], [3.371, 7.258, 9.104], [0.051, 7.736, 10.265], [2.899, 9.386, 2.483], [5.741, 5.074, 9.456], [1.023, 0.382, 3.173], [8.089, 6.999, 3.352], [0.52, 9.396, 1.237], [2.111, 3.928, 0.685], [9.183, 0.937, 1.918], [9.566, 6.519, 1.181], [2.059, 3.756, 9.049], [5.826, 8.996, 8.453], [1.105, 5.565, 7.892], [0.595, 2.456, 10.362], [9.807, 5.694, 9.683], [7.946, 9.77, 3.052], [7.563, 7.43, 7.807]], "Si": [[1.709, 10.315, 1.932], [8.024, 4.59, 6.486], [4.927, 2.388, 3.283], [8.731, 0.96, 8.043], [2.308, 3.749, 2.278], [4.933, 0.575, 5.517], [8.422, 5.863, 2.076], [10.245, 5.713, 8.115]], "Zn": [[5.497, 2.008, 7.784], [9.283, 8.588, 3.908], [8.446, 1.856, 0.334], [5.911, 9.316, 3.464], [2.735, 0.369, 8.216], [5.978, 10.548, 9.486]]}}, "run_times": ["melt and quench on the learned potential PET-MAD-S 1.6 (with VASP's single points, to correct its pressure), 6 runs (96 to 99 atoms): 7,141 to 9,021 s each on 4 vCPUs (AMD EPYC).", "r²SCAN+rVV10 relaxation in VASP, 6 runs (96 to 99 atoms): 700 to 3,146 s each on 16 vCPUs (AMD EPYC, Intel Xeon).", "r²SCAN response to a field in VASP, 4 runs (96 to 99 atoms): 812 to 2,421 s each on 16 vCPUs (AMD EPYC, Intel Xeon).", "r²SCAN+rVV10 force constants in VASP, 4 runs (96 to 99 atoms): 935 to 1,697 s each on 16 vCPUs (AMD EPYC).", "r²SCAN+rVV10 elastic constants in VASP, 6 runs (96 to 99 atoms): 1,336 to 2,747 s each on 16 vCPUs (AMD EPYC, Intel Xeon).", "HSE06 levels in VASP, 4 runs (96 to 99 atoms): 161 to 265 s each on 16 vCPUs (AMD EPYC).", "r²SCAN optical spectrum in VASP, 4 runs (96 to 99 atoms): 390 to 1,225 s each on 16 vCPUs (AMD EPYC, Intel Xeon).", "r²SCAN response to a field in VASP (again, by damped steps, as the Born charges had missed their sum rule), 2 runs (96 to 99 atoms): 724 to 2,325 s each on 16 vCPUs (AMD EPYC, Intel Xeon)."]}